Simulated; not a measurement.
{"formula": "La5Ga2Bi", "space_group": "I4/mcm", "property": "plasma frequency and Fermi velocity", "method": {"name": "r²SCAN", "program": "The DFT code and BoltzTraP2 26.3.1", "known_error": "In our tests on 28 metals, its plasma frequencies missed the measured ones by 13% in the median and were mostly too high, most of all in the magnets Fe and FeSn, at 1.7 and 2.6 times the measured."}, "notes": ["BoltzTraP2 interpolated the bands from 288 irreducible k-points. The sums over the Fermi surface are at 300 K, without spin–orbit coupling. The plasma frequency is Drude's, unscreened. All electrons are taken to have one mean free path λ, which isn't calculated. Correlations that make electrons heavier are left out.", "These are the figures of the magnetic order that is given, and can change much with that order."], "caution": "The crystal's structure or ground state is in some doubt; see the notes after the results.", "structure": {"cell": {"a": 8.647, "c": 13.629}, "sites": [["La", "4c", 0, 0, 0], ["La", "16l", 0.1534, 0.6534, 0.1412], ["Ga", "8h", 0.3522, 0.8522, 0], ["Bi", "4a", 0, 0, 0.25]], "relaxed_in": "r²SCAN", "starting_structure": "a calculated one from the Alexandria database"}, "values": {"plasma_frequency_eV": 1.78, "rms_fermi_velocity_1e5_m_per_s": 2.37, "resistivity_times_mean_free_path_1e-16_ohm_m2": 39.0, "lowest_plasma_frequency_eV": 1.58, "highest_plasma_frequency_eV": 2.13, "resistivity_times_mean_free_path_along_best_axis_1e-16_ohm_m2": 28.5, "resistivity_times_mean_free_path_along_worst_axis_1e-16_ohm_m2": 47.8, "spin_polarisation_of_current_percent": 11}, "ground_state": {"method": "r²SCAN", "program": "dft", "energy_above_hull_meV_per_atom": 3, "magnetic_order": "ferromagnetic"}, "notes_on_the_results": {"notes": ["The plasma frequency is 1.58 eV in the ab plane and 2.13 along c, with a root mean square of 1.78.", "The resistivity times λ is 47.8 × 10⁻¹⁶ Ω m² in the ab plane and 28.5 along c, with a harmonic mean of 39.0.", "The mean plasma frequency is 1.33 eV for the majority spin and 1.19 eV for the minority spin, which add in squares. In these sums the two spins have 0.43 and 0.26 states per eV and atom, with root-mean-square velocities of 2.24 and 2.57 × 10⁵ m/s. With one relaxation time, the current's spin polarisation is 11%, in favour of the majority spin.", "The remaining notes are on the crystal's structure and ground state.", "DFT often gives a metal weak moments that the real one lacks, so this one's may not be real."]}, "run_times": {"this_property": ["r²SCAN single point with band energies, 7 runs (16 atoms, 200 k-points, spin-polarised): from 48 s (bands at 22 k-points) to 3.2 min (bands at 320 k-points) on 16 vCPUs (AMD EPYC), summing to 15 min.", "BoltzTraP2, band interpolation and Boltzmann transport, 4 runs (16 atoms): from 3 s (23 bands, 22 irreducible k-points) to 6 s (25 bands, 288 irreducible k-points) on 4 vCPUs (AMD EPYC), summing to 18 s.", "Together these used 3.9 vCPU-hours."]}}